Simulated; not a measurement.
{"formula": "Zr3Au", "space_group": "Pm-3n", "property": "relaxed structure and ground state", "method": {"name": "LDA", "program": "dft", "in_general": "The crystal is relaxed with density functional theory in a plane-wave PAW code, using LDA, the local density approximation, with spin. DFT starts from a learned potential's guess (PET-MAD or PET-OMat) where that lies near the starting structure, and from the starting structure too where the guess goes far. A few collinear magnetic orders are tried wherever a moment survives, and the relaxation keeps the starting symmetry unless such an order lowers it. All this is at 0 K, for perfectly ordered crystals, without zero-point energy, spin–orbit coupling, a Hubbard U or long-range dispersion forces.", "caveats": ["Its PAW files were made for PBE, and in tests two programs' LDA formation energies typically differed by 0.01 eV per atom, and by 0.02 in oxides."]}, "values": {"volume_Å3_per_atom": 19.7, "density_g_per_cm3": 9.92, "formation_energy_eV_per_atom": -0.414, "band_gap_eV": 0.0, "magnetic_order": "none"}, "structure": {"cell": {"a": 5.401}, "sites": [["Zr", "6c", 0.25, 0, 0.5], ["Au", "2a", 0, 0, 0]], "relaxed_in": "LDA", "starting_structure": "a measured one from the Crystallography Open Database", "before_relaxation": {"space_group": "Pm-3n", "cell": {"a": 5.486}, "sites": [["Zr", "6c", 0.25, 0, 0.5], ["Au", "2a", 0, 0, 0]]}}, "measured": ["Measured at an unlisted temperature: a = 5.486 Å (Zeitschrift für Metallkunde 53, 433, 1962; COD 1510331). The relaxed volume is 4.6% smaller."], "notes_on_the_results": {"notes": ["Relaxed Zr₃Au: space group Pm-3n, 8 atoms in the primitive cell, 19.70 Å³ per atom, 9.92 g/cm³", "Neighbours: Zr has 10 Zr (2 at 2.70 and 8 at 3.31 Å) and 4 Au at 3.02 Å. Au has 12 Zr at 3.02 Å [icosahedron].", "Formation energy: −0.414 eV per atom, from ω-Zr (space group P6/mmm; LDA puts this form 15 meV per atom lower than hcp Zr) and fcc Au (space group Fm-3m).", "Magnetism: no moments. No lower state came from starting with parallel or opposed spins.", "Band gap (LDA): none, so it is a metal. The density of states at the Fermi level, averaged over about 0.1 eV, is 1.05 per eV per atom."]}, "run_times": {"this_calculation": ["LDA single point, 16 runs: from 4 s (8 atoms, 256 k-points, spin-polarised, light settings) to 73 s (16 atoms, 128 k-points, spin-polarised, light settings) on 4 vCPUs, summing to 6.8 min.", "LDA relaxation (8 atoms, 256 k-points, 5 steps): 9 s on 4 vCPUs (Intel Xeon).", "LDA single point with band energies (8 atoms, 250 k-points, bands at 68 k-points): 22 s on 4 vCPUs (Intel Xeon).", "Together these used 29 vCPU-minutes."]}}